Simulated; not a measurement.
{"formula": "Mn3AlC2", "space_group": "P6_3/mmc", "property": "magnetic moments under pressure", "method": {"name": "r²SCAN, from cells of slightly less and more volume with the shape and atoms relaxed, at 0 K", "program": "dft", "known_error": "In our tests of r²SCAN on three strongly magnetic metals, the net moment's fall with pressure was within 12% of the measured one in two of them, but three times too small in YFe₂, and in 29 crystals whose d ln m/d ln V was 1 or more, another meta-GGA found no magnetic order in half, and typically differed by a factor of two in the rest."}, "notes": ["r²SCAN can give V, Cr or Mn moments that are too large, or that the real metal lacks, and may then make it far too soft. In one test, on ten metals in which a third or more of the atoms were of those elements and had at least 1 μB, three bulk moduli were 24 to 43% below the measured ones, and the rest within 18%.", "The remaining notes are on the crystal's structure and ground state.", "r²SCAN can give a metal moments that are too large, or that the real one lacks, and can choose the wrong order."], "caution": "The crystal's structure or ground state is in some doubt; see the notes after the results.", "values": {"log_moment_slope_with_log_volume": 1.0, "hydrostatic_bulk_modulus_GPa": 176}, "structure": {"cell": {"a": 2.909, "c": 17.196}, "sites": [["Mn", "2a", 0, 0, 0], ["Mn", "4f", "1/3", "2/3", 0.1267], ["Al", "2b", 0, 0, 0.25], ["C", "4f", "1/3", "2/3", 0.5719]], "relaxed_in": "r²SCAN", "starting_structure": "a calculated one from the Open Quantum Materials Database"}, "ground_state": {"method": "r²SCAN", "program": "dft", "energy_above_hull_meV_per_atom": 50, "magnetic_order": "antiferromagnetic"}, "notes_on_the_results": {"notes": ["With 2% less and more volume (steps of 0.02 in ln V), and the shape and atoms relaxed, in the same magnetic order, the pressure changes by +3.70 and −3.36 GPa, which is a bulk modulus of 176 GPa. Each 1% of volume changes a by 0.30% and c by 0.39%.", "The integral of the spin density's size, which is 1.29 μB per atom, changes by −1.99% when squeezed and by +2.02% when stretched, so d ln m/d ln V is 1.00.", "The remaining notes are on the crystal's structure and ground state.", "Against the structure on which the magnetic orders were first compared, the lowest one's relaxation strains the crystal by up to 1.1% and shifts atoms by up to 0.05 Å."]}, "run_times": {"this_property": ["r²SCAN relaxation in a fixed cell, 5 runs (12 atoms, 867 k-points, spin-polarised): from 8 s (1 step) to 34 s (4 steps) on 16 vCPUs, summing to 96 s."]}}